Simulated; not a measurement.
{"formula": "Sc3RhSi3", "space_group": "C2/m", "property": "Bader charges", "method": {"name": "r²SCAN, with Bader's analysis of the density", "program": "our DFT code", "known_error": "In our tests on over 100 crystals, our DFT code's and VASP's mean charges of an element differed by 0.01 e in the median, and by about 0.3 e at most, in perchlorates, where our DFT code's match a calculation with all the electrons."}, "notes": ["Sites are numbered by element in the order of the structure's list, and are given only where an element's atoms differ by 0.05 e or more.", "A Bader charge is not an oxidation state: in a salt it's usually smaller, and in an alloy it also counts how the atoms share the space.", "Our own script averages the atoms' charges, and gives any maximum of the density on a bond between two like atoms of a non-metal or metalloid to those atoms.", "Electrons between the atoms, as in an electride, count as an atom's unless the density has a maximum there."], "caution": "The crystal's structure or ground state is in some doubt; see the notes after the results.", "structure": {"cell": {"a": 10.019, "b": 4.023, "c": 12.851, "beta": 110.37}, "sites": [["Sc", "4i", 0.0213, 0, 0.3754], ["Sc", "4i", 0.1013, 0, 0.9211], ["Sc", "4i", 0.2393, 0, 0.2257], ["Rh", "4i", 0.2559, 0, 0.5884], ["Si", "4i", 0.3728, 0, 0.4527], ["Si", "4i", 0.383, 0, 0.9253], ["Si", "4i", 0.4618, 0, 0.7649]], "relaxed_in": "r²SCAN", "starting_structure": "a calculated one from the Alexandria database"}, "values": {"mean_charges_e": {"Sc": 1.52, "Rh": -1.45, "Si": -1.04}, "charges_of_unlike_sites_e": {"Sc1": 1.58, "Sc2": 1.47, "Sc3": 1.52, "Si1": -0.18, "Si2": -1.55, "Si3": -1.39}, "mean_basin_volumes_Å3": {"Sc": 11.6, "Rh": 21.0, "Si": 21.9}}, "ground_state": {"method": "r²SCAN", "program": "our DFT code", "energy_above_hull_meV_per_atom": 18, "magnetic_order": "none"}, "notes_on_the_results": {"notes": ["The remaining notes are on the crystal's structure and ground state.", "The crystal lies 18 meV per atom above another structure of this formula, one from the Materials Project in space group Pnma."]}, "run_times": {"this_property": ["Our DFT code, r²SCAN single point with Bader charges (14 atoms, 441 k-points): 17 s on 16 vCPUs (Intel Xeon)."]}}